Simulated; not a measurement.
{"formula": "Sr2CaTe3", "space_group": "Immm", "property": "phonon spectrum", "method": {"name": "harmonic phonons by finite displacements in r²SCAN+rVV10", "program": "The DFT code for the forces and phonopy 4.13 for the interpolation, with our own scripts for the force constants and sums", "known_error": "In our tests of r²SCAN on insulators without moments, the highest optical frequency at Γ, without any longitudinal shift, was typically 1.3% from the measured one (91 crystals) and the entropy at 298 K 1.2% (62), with nine in ten within about 6 and 4%, but one soft polar mode was 30% too low."}, "notes": ["The force constants are from frozen waves at 5 distinct wavevectors, on a superlattice that is at least 9 Å across.", "The LO–TO splitting is from Born charges and ε∞ found by perturbation theory with r²SCAN.", "The optical frequencies at Γ are without the shift of the longitudinal modes.", "On a superlattice under 10 Å across the displacements may be off by 5% or more, since it has few of the long waves on which they rest.", "The sums over the modes are given whether or not the crystal survives to each temperature, and leave out anharmonicity and thermal expansion.", "An instability between the calculated wavevectors could be missed, as could a weak one to a uniform strain.", "The Debye temperature is that of a Debye spectrum with the same mean frequency, and can lie far from the usual one, which rests on the sound waves.", "The dispersion's lines are in the reciprocal axes of the conventional cell, and run from Γ up to the wave that doubles the primitive cell. A point with * is interpolated, which is least sure for the lowest branches, and can make a real mode imaginary. At ζ = 0 the longitudinal modes have their shift for that direction. On a superlattice under 10 Å across, a low mode with * can be off by half or more, as one was in our test of HfVGe.", "Wavevectors q are in the reciprocal axes of the conventional cell.", "The values leave out spin–orbit coupling.", "The remaining notes are on the crystal's structure and ground state.", "The gap in r²SCAN+rVV10 is typically 20 to 30% too narrow, by our tests.", "With spin–orbit coupling a gap in r²SCAN+rVV10 is usually too narrow, so it needn't be nearer the real one than the gap without."], "values": {"has_imaginary_modes": false, "highest_frequency_cm-1": 199, "optical_frequencies_at_gamma_cm-1": [67, 72, 75, 81, 97, 99, 110, 122, 128, 129, 130, 137, 141, 149, 172], "highest_longitudinal_frequency_at_gamma_cm-1": 199, "frequencies_at_zone_boundary_cm-1": {"q = (0, 0, 1)": [41, 44, 51, 52, 64, 68, 77, 81, 83, 109, 126, 128, 135, 136, 142, 150, 155, 195], "q = (0, 1/2, 1/2)": [48, 54, 56, 61, 80, 88, 97, 102, 105, 107, 111, 118, 125, 126, 150, 151, 167, 190], "q = (1/2, 0, 1/2)": [51, 52, 54, 62, 75, 77, 85, 91, 99, 116, 128, 128, 133, 136, 137, 138, 151, 174], "q = (1/2, 1/2, 0)": [67, 72, 77, 79, 80, 88, 98, 104, 107, 107, 111, 118, 124, 132, 137, 152, 156, 184]}, "dispersion_cm-1": {"(ζ, 0, 0)": {"ζ = 0": [0, 0, 0, 67, 72, 75, 82, 97, 99, 110, 128, 128, 129, 130, 137, 141, 172, 193], "ζ = 1/4*": [34, 50, 61, 66, 68, 73, 74, 89, 93, 114, 122, 128, 130, 137, 139, 141, 162, 187], "ζ = 1/2*": [50, 55, 61, 62, 62, 85, 85, 88, 104, 107, 128, 131, 133, 135, 137, 139, 151, 174], "ζ = 3/4*": [43, 48, 49, 50, 69, 72, 84, 103, 104, 119, 126, 128, 128, 135, 136, 141, 163, 170], "ζ = 1": [41, 44, 51, 52, 64, 68, 77, 81, 83, 109, 126, 128, 135, 136, 142, 150, 155, 195]}, "(0, ζ, 0)": {"ζ = 0": [0, 0, 0, 67, 72, 75, 81, 97, 99, 110, 122, 129, 130, 135, 141, 149, 172, 183], "ζ = 1/4*": [22, 23, 52, 74, 80, 83, 83, 92, 96, 109, 122, 123, 130, 134, 147, 149, 175, 179], "ζ = 1/2*": [39, 40, 69, 76, 77, 86, 88, 103, 105, 109, 113, 114, 125, 136, 144, 150, 168, 190], "ζ = 3/4*": [49, 49, 59, 63, 65, 71, 86, 90, 94, 109, 121, 125, 126, 134, 138, 150, 166, 195], "ζ = 1": [41, 44, 51, 52, 64, 68, 77, 81, 83, 109, 126, 128, 135, 136, 142, 150, 155, 195]}, "(0, 0, ζ)": {"ζ = 0": [0, 0, 0, 67, 72, 75, 81, 97, 101, 110, 122, 128, 130, 137, 141, 149, 152, 199], "ζ = 1/4*": [12, 17, 23, 64, 69, 73, 85, 86, 106, 107, 124, 128, 131, 137, 141, 149, 152, 198], "ζ = 1/2*": [23, 34, 44, 58, 60, 70, 76, 87, 105, 105, 126, 128, 134, 136, 141, 149, 152, 197], "ζ = 3/4*": [33, 50, 51, 55, 57, 65, 77, 79, 96, 108, 126, 128, 135, 136, 141, 150, 154, 196], "ζ = 1": [41, 44, 51, 52, 64, 68, 77, 81, 83, 109, 126, 128, 135, 136, 142, 150, 155, 195]}}, "density_of_states": {"bin_width_cm-1": 10, "percent_of_modes": [0, 0, 1, 1, 3, 6, 9, 10, 9, 7, 7, 8, 9, 12, 4, 5, 3, 3, 3, 1]}, "mean_frequency_cm-1": 106, "mean_frequency_by_element_cm-1": {"Sr": 110, "Ca": 146, "Te": 91}, "debye_temperature_of_the_mean_frequency_K": 204, "widest_gap_cm-1": 0, "zero_point_energy_meV_per_atom": 19.8, "vibrational_free_energy_meV_per_atom": {"50 K": 19, "100 K": 12, "200 K": -16, "298 K": -56, "600 K": -223, "1000 K": -504}, "vibrational_entropy_J_per_K_mol_atoms": {"50 K": 7.0, "100 K": 18.6, "200 K": 34.1, "298 K": 43.7, "600 K": 60.9, "1000 K": 73.6}, "isochoric_heat_capacity_J_per_K_mol_atoms": {"50 K": 12.6, "100 K": 20.3, "200 K": 23.6, "298 K": 24.3, "600 K": 24.8, "1000 K": 24.9}, "isochoric_specific_heat_at_298_K_J_per_g_K": 0.244, "mean_on_site_force_constant_N_per_m": {"Sr": 69, "Ca": 53, "Te": 69}, "rms_displacement_along_one_axis_at_298_K_Å": {"Sr": 0.107, "Ca": 0.115, "Te": 0.104}, "rms_displacement_along_one_axis_at_0_K_Å": {"Sr": 0.045, "Ca": 0.057, "Te": 0.041}, "rms_displacement_by_axis_at_298_K_Å": {"Sr": {"a": 0.107, "b": 0.105, "c": 0.109}, "Ca": {"a": 0.111, "b": 0.123, "c": 0.111}, "Te": {"a": 0.104, "b": 0.104, "c": 0.103}}}, "structure": {"cell": {"a": 4.634, "b": 6.577, "c": 13.918}, "sites": [["Sr", "4i", 0, 0, 0.3321], ["Ca", "2a", 0, 0, 0], ["Te", "2d", 0.5, 0, 0.5], ["Te", "4j", 0.5, 0, 0.1596]], "relaxed_in": "r²SCAN+rVV10", "starting_structure": "a calculated one from the Alexandria database"}, "ground_state": {"method": "r²SCAN+rVV10", "program": "dft", "energy_above_hull_meV_per_atom": 10, "magnetic_order": "none"}, "notes_on_the_results": {"notes": ["The zone's boundary is listed only where a wave doubles the cell. The softest mode there has 57% of its kinetic energy on Te and 43% on Sr, and moves the atoms mostly along b.", "The spectrum has no gap wider than 6 cm⁻¹."]}, "run_times": {"this_property": ["r²SCAN+rVV10 single point, 9 runs (6 atoms, 128 k-points): 12 to 23 s each on 4 vCPUs (AMD EPYC), summing to 3.0 min.", "r²SCAN+rVV10 single point, 23 runs (12 atoms, 64 k-points): 11 to 24 s each on 16 vCPUs (AMD EPYC), summing to 5.8 min.", "r²SCAN DFPT permittivity and Born charges with their ground state (6 atoms, 64 k-points, further k-points of its own for the field's response): 49 s on 4 vCPUs (AMD EPYC).", "phonopy, phonon spectrum and thermal properties from given force constants (6 atoms): 2 s on 4 vCPUs (AMD EPYC).", "phonopy, phonon density of states from given force constants (6 atoms): 2 s on 4 vCPUs (AMD EPYC).", "phonopy, phonon dispersion from given force constants (6 atoms): 2 s on 4 vCPUs (AMD EPYC).", "Together these used 1.8 vCPU-hours."]}}